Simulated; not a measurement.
{"property": "XPS core-level shifts at a defect", "host": "monoclinic HfO₂", "formula": "HfO2", "space_group": "P2_1/c", "defect": "S on a site of O next to Zr on a site of Hf", "symbol": "S_O–Zr_Hf(0)", "charge": 0, "series": ["Core-level shifts of Zr in monoclinic HfO₂", "Core-level shifts of S in monoclinic HfO₂", "Core-level shifts of the host's atoms around a guest on a site of O next to Zr on a site of Hf in monoclinic HfO₂"], "method": "Every value is calculated by DFT, and not measured, in the plane-wave PAW program VASP 6.6.1. The cell has 144 sites, on a lattice from r²SCAN in our DFT code, with one mean-value k-point, a cutoff of 410 eV and the PAW files Hf_sv_GW, O, S_GW and Zr_sv. The start is the lowest state of this charge in an earlier search of many sites, shapes and spins, in r²SCAN and HSE06. Its relaxation is in the meta-GGA r²SCAN, as a closed shell. That state's bonds, charges and core levels are used to choose at most three atoms, within 5.5 Å of the defect. On that structure, r²SCAN, the screened hybrid HSE06 and the GGA PBEsol give each one's binding energy as the difference of two total energies (ΔSCF), without and with a whole core hole. Its electron leaves the cell, the valence electrons relax, and the atoms and the other core electrons are held. The hole has no spin, and there is no spin–orbit coupling. Such an energy holds a constant of the PAW file, so only its shift is given, from a reference in the same supercell. Our own code aligns each cell with the perfect one by its far atoms' core levels, and takes out the potential of a charged defect's images, as Kumagai and Oba's point charges (Phys. Rev. B 89, 195205) in the crystal's calculated static permittivity. Bader charges are from critic2, with the smooth valence density summed in the whole density's basins, so they can differ from all-electron ones. The warm-ups start from neutral atoms' density, which in a charged cell draws a harmless warning from VASP's mixer (BRMIX).", "definitions": "A positive shift is to a higher binding energy. It's that between two peaks of one sample, with one Fermi level, in the limit of few defects. A defect that moves the Fermi level also moves all the peaks together, which isn't counted. A charged defect's own potential is counted, with no screening by free carriers or by a nearby defect of the other sign. The initial-state part is from the Kohn–Sham core level in the ground state, and the screening part is the rest, which is negative where the electrons screen the hole better than at the reference. The final state is the one that an SCF with a closed shell reached, and there are no satellites, widths or intensities. Few atoms lie beside a dilute defect, so a shift doesn't show that its peak could be seen. A small v is a vacancy.", "lab_check": "This method missed its lab check, whose mark was a mean miss of 25%. On 36 shifts of a host's atom with one or two known bonds changed, r²SCAN's mean miss was 0.63 eV, or 56% of the measured shifts' mean size (59% in HSE06 and 52% in PBEsol). Of the 34 that were measured at 0.3 eV or more, it gave 33 the right sign and 1 almost no shift, but it gave the smaller shift of Si–H in silicon the wrong sign. All are lines of O, C, Si, Ge or As, so no metal's line was checked, and none was measured at a lone defect in a bulk crystal. They are of the same bond at a surface, at an interface or in a film, where its strain, screening and charge differ. Our shift was too large in 13 of the 14 where our defect was charged (mostly O–H), and too small in 15 of the 22 where it was neutral. On 6 shifts between two forms of a guest, mostly in heavily doped or implanted samples, r²SCAN's mean miss was 2.55 eV (89%), with every sign right. Most of that miss is from two shifts in SiO₂ between forms of opposite charge, which it made about 2.5 times too large.", "known_error": "In our tests in r²SCAN, a cell about twice as large moved 35 shifts at 16 charged defects by a mean 0.02 eV (1.5% of their mean size) and at most 0.08, and 12 shifts at 6 neutral ones by a mean 0.04 eV (6%) and at most 0.15, at a deep defect in silicon. A cutoff of 600 eV with harder PAW files for the light elements moved 20 shifts by a mean 0.01 eV (0.7%). Like atoms' core levels in the perfect cells differ by up to 0.04 eV, and mostly by under 0.01, so a shift of under 0.1 eV means little. Searching 61 defects again, with three times the random moves, found a lower state at 7 of their 183 stable charges (4%).", "notes": ["A list of an atom's neighbours stops at twelve or fourteen, and may skip mere contacts, so more atoms can lie within its range of lengths.", "In our tests on a few gas molecules, the frozen core of this PAW file for S made S 2p shifts about 6% larger than all-electron ΔSCF's in PySCF.", "In our tests on a few gas molecules, this PAW file for Hf, with its frozen core, made Hf 4f shifts from the HfO₂ molecule's line about 0.3 eV (19%) larger than all-electron ΔSCF's in PySCF."], "lines": [{"line": "Zr 3d", "atom": "Zr1", "which": "the defect's own Zr", "neighbours_in_r²SCAN": "6 O at 2.04 to 2.28 Å and 1 S at 2.55 Å", "Bader_charge_in_r²SCAN_e": 2.59, "against": "the line of Zr_Hf(0) in the same crystal", "shift_eV": {"r²SCAN": -0.15, "HSE06": -0.17, "PBEsol": -0.17}, "agreement_between_methods": "The three methods agree on the sign. They span 0.02 eV, or 12% of their mean size.", "parts_in_r²SCAN_eV": {"initial_state": 0.04, "screening": -0.19}, "alignment_and_images_included_in_r²SCAN_eV": 0.07, "reference_sites_in_r²SCAN": [{"neighbours": "7 O at 2.05 to 2.26 Å", "Bader_charge_e": 2.66}]}, {"line": "S 2p", "atom": "S2", "which": "the defect's own S", "neighbours_in_r²SCAN": "4 Hf at 2.37 to 3.18 Å, 1 Zr at 2.55 Å and 8 O at 2.68 to 3.00 Å", "Bader_charge_in_r²SCAN_e": -1.11, "against": "the line of S_O(0) in the same crystal", "shift_eV": {"r²SCAN": 0.0, "HSE06": 0.0, "PBEsol": 0.0}, "agreement_between_methods": "The three methods agree that it's within 0.1 eV of zero. They span 0.00 eV.", "parts_in_r²SCAN_eV": {"initial_state": 0.03, "screening": -0.03}, "alignment_and_images_included_in_r²SCAN_eV": 0.01, "reference_sites_in_r²SCAN": [{"neighbours": "5 Hf at 2.37 to 3.18 Å and 8 O at 2.68 to 3.00 Å", "Bader_charge_e": -1.11}]}, {"line": "Hf 4f", "atom": "Hf9", "which": "the Hf whose bonds the defect changes most, or one of several such, which is on or near a site of its own, 2.4 Å from the nearest part of the defect", "neighbours_in_r²SCAN": "6 O at 2.04 to 2.33 Å and 1 S at 2.37 Å", "Bader_charge_in_r²SCAN_e": 2.54, "against": "the line of Hf in the perfect crystal", "shift_eV": {"r²SCAN": -0.27, "HSE06": -0.27, "PBEsol": -0.26}, "agreement_between_methods": "The three methods agree on the sign. They span 0.01 eV, or 4% of their mean size.", "parts_in_r²SCAN_eV": {"initial_state": -0.11, "screening": -0.16}, "alignment_and_images_included_in_r²SCAN_eV": 0.09, "reference_sites_in_r²SCAN": [{"neighbours": "7 O at 2.04 to 2.25 Å", "Bader_charge_e": 2.65}]}], "structure_in_r²SCAN": {"shape": "One Zr lies on a 7-fold site of Hf, with 6 O at 2.04 to 2.28 Å and 1 S at 2.55 Å. One S lies 0.71 Å from a 3-fold site of O, with 3 Hf at 2.37 to 3.04 Å, 1 Zr at 2.55 Å and 8 O at 2.68 to 3.00 Å. Those two atoms are 2.55 Å apart. The site of O that holds S is of kind 2 of 2, which has 3 Hf at 2.04 to 2.14 Å in the perfect crystal.", "largest_force_eV_per_Å": 0.03, "triplet_above_the_closed_shell_at_this_structure_and_k_point_eV": 4.1, "nearest_and_most_shifted_atoms": {"columns": "atom, x, y and z (Å from the defect's middle), Bader charge (e), and initial-state shift (eV; Hf 4f, O 1s, S 2p and Zr 3d) from its own site in the perfect crystal, or for one of the defect's own atoms from its reference", "rows": ["Zr1 -0.241 -0.165 -1.241 +2.59 +0.04", "S2 0.241 0.165 1.241 -1.11 +0.03", "O3 0.924 1.394 -1.864 -1.30 +0.14", "O4 1.554 -1.172 -0.923 -1.30 +0.07", "O5 -0.888 -1.610 -2.636 -1.35 +0.11", "O6 -1.830 1.064 -0.238 -1.35 -0.04", "O7 -1.387 0.917 -2.851 -1.35 -0.01", "O8 -1.372 -1.750 -0.053 -1.35 -0.07", "Hf9 -0.833 2.264 1.492 +2.54 -0.11", "Hf10 2.457 -0.654 0.992 +2.54 -0.08", "O11 1.245 -2.292 1.589 -1.29 -0.15", "O12 -0.101 1.657 3.529 -1.29 -0.19", "O13 -2.337 0.985 2.412 -1.35 -0.10", "O14 -1.765 -1.588 2.593 -1.35 -0.09", "O15 2.911 0.900 2.396 -1.35 +0.02", "Hf16 -1.083 -0.075 3.969 +2.64 +0.06", "O17 1.010 3.120 1.683 -1.30 +0.13", "Hf18 -0.635 -3.147 1.388 +2.65 +0.13", "O19 3.445 -1.617 2.607 -1.34 +0.18", "O20 -1.367 3.590 0.003 -1.35 +0.14", "O21 -1.830 3.681 2.644 -1.33 +0.26"]}, "references": {"S_O(0)": "One S lies 0.70 Å from a 3-fold site of O, with 4 Hf at 2.37 to 3.05 Å and 8 O at 2.68 to 3.00 Å. The site of O that holds S is of kind 2 of 2, which has 3 Hf at 2.04 to 2.14 Å in the perfect crystal.", "Zr_Hf(0)": "One Zr lies on a 7-fold site of Hf, with 7 O at 2.05 to 2.26 Å."}, "primitive_cell_Å": ["5.1136 0.0000 -0.0068", "0.0000 5.1816 0.0000", "-0.8647 0.0000 5.2237"], "supercell_matrix": [[-1, 2, -1], [1, 2, 1], [2, -1, -1]], "nearest_image_Å": 12.4}, "run_times": ["r²SCAN relaxation in VASP, with core levels and a triplet's single point, 3 runs (144 atoms): 491 to 780 s each on 16 vCPUs (AMD EPYC, Intel Xeon).", "r²SCAN relaxation of the perfect cell in VASP, with core levels and Bader charges (144 atoms): 341 s on 16 vCPUs (AMD EPYC).", "r²SCAN single point in VASP, and its Bader charges in critic2, 4 runs (144 atoms): 203 to 348 s each on 16 vCPUs (AMD EPYC, Intel Xeon).", "r²SCAN single points without a core hole and with each, in VASP, from a semilocal warm-up, 5 runs (144 atoms): 305 to 1,058 s each on 16 vCPUs (AMD EPYC, Intel Xeon).", "HSE06 single point without a core hole, in VASP, from a semilocal warm-up, 4 runs (144 atoms): 1,096 to 2,156 s each on 16 vCPUs (AMD EPYC, Intel Xeon).", "HSE06 single point with a core hole, in VASP, from a semilocal warm-up, 8 runs (144 atoms): 1,254 to 2,277 s each on 16 vCPUs (AMD EPYC, Intel Xeon).", "PBEsol single points without a core hole and with each, in VASP, from a semilocal warm-up, 5 runs (144 atoms): 185 to 549 s each on 16 vCPUs (AMD EPYC).", "PBEsol single point without a core hole, in VASP, from a semilocal warm-up (144 atoms): 222 s on 16 vCPUs (AMD EPYC)."]}